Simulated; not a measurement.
{"formula": "Fr2TlVF6", "space_group": "R-3m", "property": "refractive index and optical absorption", "method": {"name": "r²SCAN+U by independent particles, moved to HSE06's gap, without excitons, local fields, phonons or spin–orbit coupling", "program": "dft", "known_error": "We have no test on magnets, and in our tests on 54 other crystals with direct gaps over 1.2 eV, it missed the refractive index measured below the gap by 3% on average."}, "notes": ["In a magnet one shift for all transitions is crude, and those within an ion's own shell, which colour many such crystals, are missing. If p, d or f levels of Tl form a band edge, spin–orbit coupling mixes them, which can brighten a weak or forbidden transition, though not one that parity forbids, and can shrink the spread between polarisations.", "The onsets share the error of HSE06's gap. In our tests on 44 magnetic insulators of 3d metals, HSE06 missed the measured gap, mostly an edge of absorption, by 0.7 eV on average, and was usually too wide.", "Coordinates of k are in the reciprocal axes of the conventional cell.", "The remaining notes are on the crystal's structure and ground state.", "Nearly all the compounds of Fr from which the hull is built are copies of like elements' compounds, so a missing competing phase is likelier than usual.", "In our tests on five chlorides and bromides, the gap in r²SCAN with a U was up to 1.5 eV too narrow. We have tested no fluoride, whose gap may be several eV too narrow.", "r²SCAN+U can choose the wrong magnetic order, or give one to a crystal that really has none.", "With a U, an order of the d orbitals can distort a crystal far more than it really does."], "caution": "The crystal's structure or ground state is in some doubt; see the notes after the results.", "structure": {"cell": {"a": 6.571, "c": 16.182}, "sites": [["Fr", "6c", 0, 0, 0.2492], ["Tl", "3a", 0, 0, 0], ["V", "3b", 0, 0, 0.5], ["F", "18h", 0.14, 0.86, 0.5698]], "relaxed_in": "r²SCAN+U (U = 1 eV on V)", "starting_structure": "a guess, made by putting other elements into another crystal's structure, with its cell estimated from like compounds, by learned potentials and a fit to DFT's volumes"}, "values": {"refractive_index_at_long_wavelengths": 1.64, "electronic_permittivity": 2.68, "refractive_index_at_589_nm": 1.65, "refractive_index_at_589_nm_by_polarisation": {"across c": 1.66, "along c": 1.65}, "abbe_number": 56, "onset_of_direct_absorption_at_1_per_μm_eV": 5.47, "onset_above_band_gap_eV": 1.79, "onset_of_direct_absorption_at_10_per_μm_eV": 7.47, "direct_absorption_at_589_nm_per_μm": 0, "efficiency_of_an_ideal_solar_cell_0.5_μm_thick_by_direct_absorption_percent": 0.1}, "ground_state": {"method": "r²SCAN+U", "program": "dft", "energy_above_hull_meV_per_atom": 0, "magnetic_order": "ferromagnetic", "kind_of_order_is_decided_in_this_method": false}, "notes_on_the_results": {"notes": ["Every transition is moved up by 1.80 eV, which makes the least direct gap 3.70 eV, as in HSE06. The band gap in HSE06 is 3.68 eV, and without phonons nothing is absorbed between the two.", "The transition across r²SCAN+U's least direct gap, at the zone-boundary point k = (0, 0, 1.5), is forbidden or nearly so: its Kane energy 2|p|²/m is under 0.01 eV. No transition at that point up to 3.0 eV higher has a mean Kane energy of 1 eV.", "Direct absorption that is under 1 per μm, but can still matter in a thick piece, begins at the least direct gap of 3.70 eV.", "Some polarisation reaches 1 per μm at 5.31 eV, and at 5.51 eV all of them do, a spread of 0.19 eV. By axis, it is first reached at 5.31 eV across c and 5.51 eV along c.", "Up to 11 eV, the mean ε₂, smoothed by 0.1 eV, has peaks of 3.9 at 7.9 eV and 2.5 at 10.3 eV.", "The remaining notes are on the crystal's structure and ground state.", "The crystal's structure is within 0.1 Å of space group Fm-3m.", "The crystal's relaxation began in space group Fm-3m with 10 atoms in the primitive cell, and didn't keep that symmetry.", "The magnetic order is undecided, since the lowest states are too close to rank with confidence."]}, "run_times": {"this_property": ["HSE06 single point with band energies (10 atoms, 50 k-points, bands at 2 k-points, spin-polarised): 49 s on 16 vCPUs (Intel Xeon).", "r²SCAN+U single point with independent-particle optics, 2 runs (10 atoms, 6×6×6 k-mesh, spin-polarised): 34 s (1 k-point for the optics, 22 empty bands) and 8.3 min (45 empty bands, k·p interpolation between the k-points) on 4 vCPUs (AMD EPYC).", "Together these used 48 vCPU-minutes."]}}